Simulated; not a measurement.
{"formula": "Ca2Pd3In", "space_group": "R-3m", "property": "orbital make-up of the electronic states", "method": {"name": "r²SCAN, with Löwdin's projections of the states", "program": "our DFT code", "known_error": "In our tests on 61 crystals, our DFT code and VASP agreed within 0.05 eV on a centre and 1 point on a share nine times in ten, but another choice of orbitals often changes a share by 10 to 60% of itself, and typically moves a centre by 0.1 eV, or by 0.3 for an early metal's d and 0.7 for a metal's p."}, "notes": ["Our DFT code projects the states on free atoms' orbitals, made orthogonal by Löwdin's method, and our own script averages over energy, so counts and shares are approximate.", "A shell's centre is the mean energy of the middle 80% of its filled states, over all its element's atoms, and its marks are the means around their 10% and 90% points. Its count includes its share of the bonds, so a formally empty shell has one too.", "Energies are from the Fermi level, and states are counted down to −12 eV, or −17 for In 5s and In 5p. A shell may have gaps between its marks, so its centre is a mean and needn't be a level. Weight in a distant band can pull a mark far out, and the centre too.", "Densities of states are of both spins, and are converged to about 5%, except beside narrow peaks and in dips. Those at the Fermi level are averaged over about 0.1 eV, so beside a steep edge they take in its tail.", "The rest of the states lies in shells that aren't named, such as most elements' outer s, or in no orbital, as between the atoms. Most metals' empty p shells aren't projected on, so their neighbours' counts and shares take in part of that weight.", "The empty d shell of Ca is projected on for the shares, and not for the counts.", "The d shell of Ca is wide enough to take in part of the neighbours' states, so its weight at the Fermi level can be too high.", "These states are calculated without spin–orbit coupling, which would split In 5p."], "structure": {"cell": {"a": 5.712, "c": 12.905}, "sites": [["Ca", "6c", 0, 0, 0.3733], ["Pd", "9d", 0.5, 0, 0.5], ["In", "3a", 0, 0, 0]], "relaxed_in": "r²SCAN", "starting_structure": "a calculated one from the Alexandria database"}, "values": {"filled_shells": {"Pd 4d": {"electrons_per_atom": 9.5, "centre_eV": -2.93, "lower_mark_eV": -4.1, "upper_mark_eV": -1.7}, "In 5s": {"electrons_per_atom": 1.3, "centre_eV": -6.17, "lower_mark_eV": -7.5, "upper_mark_eV": -1.5}, "In 5p": {"electrons_per_atom": 2.7, "centre_eV": -2.59, "lower_mark_eV": -4.5, "upper_mark_eV": -0.3}}, "states_at_the_fermi_level_per_eV_per_atom": 0.45, "mean_states_per_eV_per_atom_in_ranges_from_the_fermi_level": {"−1.5 to 0 eV": 0.43, "−0.3 to 0 eV": 0.43, "0 to 0.3 eV": 0.39, "0 to 1.5 eV": 0.48}, "shares_at_the_fermi_level_percent": {"In 5p": 31, "Pd 4d": 23, "Ca 3d": 18, "In 5s": 2, "the rest": 26}, "states_at_the_fermi_level_per_eV_per_atom_of_its_element": {"Ca 3d": 0.25, "Pd 4d": 0.2, "In 5s": 0.054, "In 5p": 0.85}}, "ground_state": {"method": "r²SCAN", "program": "our DFT code", "energy_above_hull_meV_per_atom": 0, "magnetic_order": "none"}, "notes_on_the_results": {"notes": ["Within 1.5 eV of the Fermi level the density of states, per eV and atom and averaged over about 0.1 eV, is highest (0.63) at +0.95 eV. Within 1.5 eV of the Fermi level it is lowest (0.26) at +0.40 eV."]}, "run_times": {"this_property": ["Our DFT code, r²SCAN single point with density of states, 2 runs (6 atoms, 8×8×8 k-mesh, 14×14×14 k-mesh for the density of states): 14 to 16 s each on 16 vCPUs (AMD EPYC).", "Of these, the runs added for the analysis of the shells (methods run: r²SCAN) used 4.3 vCPU-minutes.", "Of these, the runs added for the analysis of the Fermi level (methods run: r²SCAN) used 3.7 vCPU-minutes.", "A calculation may also rest on runs that weren't added for it."]}}